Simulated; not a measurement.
{"formula": "NdSmBr5", "space_group": "P2_1/m", "property": "relaxed structure and formation energy", "method": {"name": "r²SCAN+rVV10", "program": "our DFT code", "known_error": "On compounds with a large volume per atom in our tests, it missed measured formation enthalpies by 0.06 eV per atom and volumes by 1.7% on average. Its competing phases and elements may have used any of our builds. Put on one zero, their energies agreed within 0.13 meV per atom in nine of ten, but about one magnetic run in fifty ended in another state."}, "notes": ["A learned potential took the relaxation's first steps, and DFT finished it. No distortion of lower symmetry was looked for, except any that an order of spins or orbitals brings, so the crystal may be unstable against one.", "The hull is built from a list of measured and predicted phases of these elements, in the same method. Most of those were relaxed by a learned potential and then loosely by DFT, which in a few left the potential's cell as it was.", "A label such as Br1 counts that element's sites, in the structure's order.", "Our list of phases has no other structure of this formula, so none was compared.", "Nd and Sm are calculated as trivalent, with their 4f electrons held in the core, so those moments and levels are left out. Their PAW files are pslibrary's, regenerated with an added f projector that was set by agreement with VASP.", "Its gap is called direct or indirect in the zone of the magnetic cell, which is twice as large as the crystal's primitive cell and folds its bands.", "r²SCAN+rVV10 can choose the wrong magnetic order, or give one to a crystal that really has none."], "values": {"formation_energy_eV_per_atom": -2.102, "energy_above_hull_meV_per_atom": 0, "band_gap_eV": 0.58, "gap_is_direct": false, "least_direct_gap_eV": 0.75, "density_g_per_cm3": 5.46, "volume_Å3_per_atom": 30.14, "magnetic_order_without_4f_moments": "antiferromagnetic", "kind_of_order_is_decided_in_this_method": true, "net_moment_without_4f_moments_μB_per_formula_unit": 0.0, "dimensions_of_bonding": 3, "is_polar": false, "nearest_neighbours_Å": {"Sm–Br": 2.91, "Nd–Br": 2.99}, "neighbours": {"Nd": "8 Br (7 at 2.99 to 3.10 and 1 at 3.59 Å)", "Sm": "7 Br at 2.91 to 3.07 Å", "Br1": "3 Nd (2 at 2.99 and 1 at 3.10 Å)", "Br2": "3 Sm (2 at 2.96 and 1 at 3.07 Å)", "Br3": "2 Sm at 2.91 Å (90° apart) and 1 Nd at 3.59 Å", "Br4 and Br5": "1 Sm at 2.94 to 2.96 Å and 2 Nd at 2.99 to 3.00 Å"}, "lowest_mixture_of_other_formulas": [{"formula": "Nd2Br5", "space_group": "P2_1/m", "share_of_atoms": 0.5, "formation_energy_eV_per_atom": -2.107, "structure_is_by_analogy": true}, {"formula": "Sm2Br5", "space_group": "P2_1/m", "share_of_atoms": 0.5, "formation_energy_eV_per_atom": -2.094, "structure_is_by_analogy": true}], "energy_above_that_mixture_meV_per_atom": -1}, "structure": {"cell": {"a": 7.792, "b": 4.106, "c": 13.188, "beta": 89.36}, "sites": [["Nd", "2e", 0.0816, 0.25, 0.1607], ["Sm", "2e", 0.5783, 0.25, 0.6583], ["Br", "2e", 0.1509, 0.25, 0.9289], ["Br", "2e", 0.3098, 0.25, 0.4894], ["Br", "2e", 0.6624, 0.25, 0.2755], ["Br", "2e", 0.6446, 0.25, 0.8792], ["Br", "2e", 0.954, 0.25, 0.6759]], "relaxed_in": "r²SCAN+rVV10", "before_relaxation": {"source": "a calculated one from the Alexandria database", "space_group": "P2_1/m", "cell": {"a": 8.549, "b": 4.1, "c": 13.774, "beta": 94.37}, "sites": [["Nd", "2e", 0.1013, 0.25, 0.1519], ["Sm", "2e", 0.5817, 0.25, 0.656], ["Br", "2e", 0.1343, 0.25, 0.9287], ["Br", "2e", 0.3211, 0.25, 0.4832], ["Br", "2e", 0.6339, 0.25, 0.2881], ["Br", "2e", 0.6506, 0.25, 0.8735], ["Br", "2e", 0.9331, 0.25, 0.6913]]}}, "notes_on_the_results": {"notes": ["Its only moments lie outside the 4f shells of Nd and Sm. The real crystal's order would be set by the 4f moments, which are left out.", "Through its 8 Br, Nd shares faces with 2 Nd, edges with 2 Nd and 2 Sm, and corners with 2 Sm. Through its 7 Br, Sm shares edges with 2 Nd and 4 Sm, and corners with 2 Nd.", "The crystal's strongest bonds, judged by their lengths, formed layers before its relaxation, and now form a three-dimensional network. A bond that joins them, Nd–Br, has shortened from 4.54 to 3.59 Å.", "The formation energy is relative to double hcp Nd, rhombohedral Sm and solid Br₂.", "Holding 4f in the core leaves false steps in formation energy from one lanthanide to the next. The energy above the hull mostly cancels these steps. A frozen 4f shell overstates the lanthanides' contraction. In our r²SCAN tests against measured cells, insulators' volumes were typically 2% too large with Pr or Nd and 1 to 2% too small with Dy to Tm, against 0.5% too large with Y, La or Lu. Sm's empty 4f level may really lie below the conduction band, and narrow the gap. Sm is really divalent in salts such as its diiodide, but is held trivalent here. This crystal's salt-forming anions can't take three electrons from each Sm, so it may really hold Sm²⁺, with another gap, volume and energy, or lie above a mixture that does. Nd is really divalent in salts such as its diiodide, but is held trivalent here. This crystal's salt-forming anions can't take three electrons from each Nd, so it may really hold Nd²⁺, with another gap, volume and energy, or lie above a mixture that does."]}, "run_times": {"relaxation_and_ground_state": ["The learned potential PET-OMat, first guess at the structure, which DFT may not use (14 atoms): 9 s on 4 vCPUs (AMD EPYC).", "Our DFT code, r²SCAN+rVV10 single point, 2 runs (14 atoms): 12 s (30 k-points, light settings) and 31 s (24 k-points, spin-polarised) on 4 vCPUs (Intel Xeon).", "Our DFT code, r²SCAN+rVV10 single point, 30 runs (spin-polarised): from 4 s (14 atoms, 36 k-points, light settings) to 43 s (28 atoms, 48 k-points) on 16 vCPUs, summing to 7.9 min.", "Our DFT code, r²SCAN+rVV10 relaxation, 2 runs (14 atoms, 48 k-points, spin-polarised): 15 s (8 steps) and 21 s (2 steps) on 16 vCPUs.", "Our DFT code, r²SCAN+rVV10 single point with band energies, 2 runs (28 atoms, 48 k-points, spin-polarised): 60 s (bands at 39 k-points) and 93 s (bands at 73 k-points) on 16 vCPUs (Intel Xeon).", "Together these used 3.0 vCPU-hours."]}}